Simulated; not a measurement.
{"what": "The least recoil energy that knocks Br off a surface, as in sputtering and in the ion step of plasma atomic layer etching", "surface": "bare Mo(110), then modified (added Br: 3 in the cell, or 3.6 per nm²)", "kick": "It's given to the Br atom, along the outward normal.", "series": "Other records change the material, its ending, the modifier, its coverage, the kicked atoms or the angle.", "method": "Born–Oppenheimer molecular dynamics in plane-wave PAW DFT, with r²SCAN in VASP, a cutoff of 400 eV and no dipole correction. It has a shifted 2×2 mesh, Gaussian smearing of 0.2 eV, whose free energy it follows, and the PAW files Br and Mo.", "search": "The kicked atoms are given one common velocity, and the rest start still, at 0 K. Velocity Verlet moves them on VASP's forces, with no thermostat and a time step that keeps each move under about 0.1 Å. As bonds stretch, the electrons are solved again from spin-polarised starts, and a lower state is taken. A trial near the threshold then goes back to about where that state became the lower. The energy that it still gains is added to the outward motion of the kicked atoms and their ligands. A trial ends once the leading atom has turned back, or has come clear, with whatever it carries, by 2.5 Å more than the covalent radii's sum and at least 4 Å, or by 0.8 Å less once it's over the whole slab and pulled by under 0.2 eV/Å. One that does neither in 1.6 ps or 700 steps, or that nears the slab's next image, counts as not leaving. One that is clear counts as leaving if it has energy to spare. That is its kinetic energy along the normal, less the binding that remains and the numerical drift of the total energy, of which a hot molecule, or one with atoms that weren't kicked, is charged only its rise's share. The binding comes from the slab and the fragment calculated apart, each neutral and as it stands. Kicks are tried until one that takes it off and one that doesn't lie within 6%. That assumes that a stronger kick never does less, which can fail where the atom runs into others or can take them with it. Where that seemed likely, a weaker kick was tried too.", "limits": "This is one site and one direction, and counts only the first flight. What leaves is taken to be neutral, and the electrons stay in their lowest state that was found. Their total spin is free to change, which a real flight may be too quick for, and would then cost more. There are no vibrations, which would spread the threshold, and no spin–orbit coupling, which would lower it for a heavy open-shell atom. It isn't the ion energy at which sputtering begins, since an ion passes on only part of its energy, and that has to be turned outwards.", "check_against_measurements": "Three thresholds in r²SCAN were checked against electron-beam damage. A threshold's largest part is the energy to free an atom, which was checked by 24 elements' cohesive energies, without zero-point or spin–orbit terms. In r²SCAN those are a mean of 0.36 eV (6%) off, and the differences between elements 0.51 eV (25%), of which 94% have the right sign. The three thresholds meet the marks that were set beforehand, but those differences miss theirs, of 20%, so a comparison between elemental solids is rough. Its bonds to other elements weren't checked.", "slab": "Mo₆₀Br₃, over 84 Å². The slab was cut from the bulk crystal, with 5 atomic layers. The lowest 2 are held at the bulk's places. The modified layer is the lowest, in r²SCAN+rVV10 in our DFT code, of those that learned potentials proposed after 7,891 trial structures. A plasma leaves a layer that is less ordered, and often thicker. Its lattice is r²SCAN+rVV10's, from our DFT code. Its free atoms were relaxed in r²SCAN in VASP, to a largest force of 0.02 eV/Å.", "threshold_in_r²SCAN": {"eV": 4.29, "between_eV": [4.226, 4.458], "found": "where the spare energy vanishes, by interpolation", "the_Br_leaves_just_above_it_as": "Br", "ratio_to_the_frozen_removal_energy": 1.03}, "doubts": ["Some of these results are doubtful; see the notes after them."], "the_kicked_atoms": {"about": "In r²SCAN, before the kick. Bonds are judged by distance, up to 1.25 times the covalent radii's sum, but none is counted between a compound's cations, and only one for an H on a non-metal. Bader's charges scatter by about 0.1 e between like atoms.", "kicked_mass_Da": 79.9, "depth_of_the_Br_under_the_highest_atom_Å": 0.0, "bonds_to_the_rest_Å": {"Br–Mo": [2.66, 2.73, 2.73]}, "Bader_charges_e": {"the_kicked_Br": -0.54, "mean_of_the_atoms_that_hold_it": {"Mo": 0.09}}}, "frozen_removal_energy": {"about": "The energy to take the kicked atoms far away with every atom frozen, theirs and the slab's, as single points on the r²SCAN structure. The slab and the free atoms are each neutral, and each the lowest that a few starting spins led to. The other methods start from r²SCAN's electronic states, and only rVV10 has long-range dispersion. Nothing relaxes, so it's more than a desorption energy.", "eV": {"r²SCAN": 4.16, "r²SCAN+rVV10": 4.37, "PBEsol": 4.42, "RPBE": 3.58}, "the_methods": "agree that it costs energy", "spread_eV": 0.84, "spread_%_of_r²SCAN's": 20.2, "moments_in_r²SCAN_μB": {"free Br": 1, "the slab that is left": 0.0}}, "trials_in_r²SCAN": [{"kick_eV": 4.226, "outcome": "Br comes clear, but would fall back", "after_fs": 159, "steps_calculated": 37, "highest_rise_Å": 3.08, "kinetic_energy_along_the_normal_eV": 0.56, "binding_that_remains_eV": 0.64, "spare_eV": -0.07, "drift_of_the_total_energy_%_of_the_kick": -0.4}, {"kick_eV": 4.458, "outcome": "Br leaves", "after_fs": 146, "steps_calculated": 36, "highest_rise_Å": 3.09, "kinetic_energy_along_the_normal_eV": 0.79, "binding_that_remains_eV": 0.64, "spare_eV": 0.17, "drift_of_the_total_energy_%_of_the_kick": -0.5}, {"kick_eV": 6.124, "outcome": "Br leaves", "after_fs": 101, "steps_calculated": 35, "highest_rise_Å": 3.06, "kinetic_energy_along_the_normal_eV": 2.5, "binding_that_remains_eV": 0.65, "spare_eV": 1.86, "drift_of_the_total_energy_%_of_the_kick": -0.1}], "the_slowest_flight_that_left": {"about": "In r²SCAN, after the kick of 4.458 eV. The rise, the kinetic energy and the pull are along the normal, for the centre of mass of the kicked atoms with any ligands that hung on them, less any that have broken away. Their moment is that within the PAW spheres, which hold only part of it.", "columns": ["fs", "rise_Å", "kinetic_energy_eV", "the_cell's_potential_energy_eV", "pull_back_eV_per_Å", "moment_μB"], "rows": [[16.5, 0.53, 3.84, 0.6, 1.84, 0.0], [35.34, 1.06, 2.85, 1.55, 1.8, 0.0], [53.53, 1.5, 2.12, 2.25, 1.48, 0.0], [79.4, 2.03, 1.44, 2.93, 1.05, 0.0], [110.61, 2.57, 1.02, 3.35, 0.59, 0.0], [140.23, 3.0, 0.81, 3.53, 0.32, 0.0]], "hardest_pull_eV_per_Å": 1.9, "at_a_rise_of_Å": 0.7, "as_Br_comes_clear": {"angle_from_the_normal_deg": 5, "kinetic_energy_of_its_sideways_motion_eV": 0.01, "kinetic_energy_of_the_slab_eV": 0.09, "largest_move_of_an_atom_of_the_slab_Å": 0.14}}, "least_energy_of_a_particle_that_could_give_the_kick": {"about": "By the kinematics of one elastic head-on collision, from the r²SCAN threshold. They hold only for one direct hit from behind the atom, as by an electron that has crossed a thin foil, and aren't thresholds for a plasma's ions.", "an_ion_eV": {"He": 23.6, "Ne": 6.67, "Ar": 4.83, "Kr": 4.29, "Xe": 4.56}, "an_electron_keV": 138.0}, "tests_of_the_method": {"The frozen removal energy in r²SCAN on a shifted 4×4 mesh": {"eV": 4.15, "difference_eV": -0.01, "difference_%": -0.3}, "The frozen removal energy in r²SCAN with harder or semicore PAW files at 600 eV": {"eV": 4.15, "difference_eV": -0.01, "difference_%": -0.1}}, "structure": {"about": "In Å, with atoms counted from 0.", "cell": [[10.428, 0.0, 0.0], [-3.792, 8.044, 0.0], [0.0, 0.0, 24.9]], "symbols": ["Mo", "Mo", "Mo", "Mo", "Mo", "Mo", "Mo", "Mo", "Mo", "Mo", "Mo", "Mo", "Mo", "Mo", "Mo", "Mo", "Mo", "Mo", "Mo", "Mo", "Mo", "Mo", "Mo", "Mo", "Mo", "Mo", "Mo", "Mo", "Mo", "Mo", "Mo", "Mo", "Mo", "Mo", "Mo", "Mo", "Mo", "Mo", "Mo", "Mo", "Mo", "Mo", "Mo", "Mo", "Mo", "Mo", "Mo", "Mo", "Mo", "Mo", "Mo", "Mo", "Mo", "Mo", "Mo", "Mo", "Mo", "Mo", "Mo", "Mo", "Br", "Br", "Br"], "positions": [[-0.474, 4.692, 2.0], [0.0, 7.373, 2.0], [1.422, 0.67, 2.0], [1.896, 3.352, 2.0], [2.37, 6.033, 2.0], [4.266, 2.011, 2.0], [4.74, 4.692, 2.0], [5.214, 7.373, 2.0], [6.636, 0.67, 2.0], [7.11, 3.352, 2.0], [-2.844, 6.033, 2.0], [-0.948, 2.011, 2.0], [0.948, 5.362, 4.223], [5.214, 0.0, 4.223], [2.844, 1.341, 4.223], [3.318, 4.022, 4.223], [3.792, 6.703, 4.223], [5.688, 2.681, 4.223], [6.162, 5.362, 4.223], [0.0, 0.0, 4.223], [8.058, 1.341, 4.223], [-1.896, 4.022, 4.223], [-1.422, 6.703, 4.223], [0.474, 2.681, 4.223], [2.367, 6.034, 6.457], [6.638, 0.666, 6.442], [4.269, 2.009, 6.458], [4.735, 4.696, 6.439], [5.217, 7.372, 6.458], [7.107, 3.352, 6.457], [-2.842, 6.028, 6.442], [1.419, 0.671, 6.457], [-0.952, 2.015, 6.439], [-0.471, 4.691, 6.458], [-0.004, 7.378, 6.44], [1.898, 3.347, 6.442], [3.793, 6.69, 8.687], [8.065, 1.353, 8.696], [5.673, 2.698, 8.643], [6.165, 5.364, 8.707], [-0.015, 0.017, 8.643], [-1.895, 4.009, 8.687], [-1.415, 6.715, 8.696], [2.845, 1.328, 8.687], [0.477, 2.683, 8.707], [0.933, 5.379, 8.643], [5.217, 0.002, 8.707], [3.325, 4.034, 8.696], [5.171, 7.4, 10.814], [-0.877, 1.913, 10.872], [7.069, 3.383, 10.842], [-2.846, 6.089, 10.758], [1.381, 0.701, 10.842], [-0.517, 4.718, 10.814], [0.071, 7.275, 10.872], [4.223, 2.037, 10.814], [1.894, 3.408, 10.757], [2.329, 6.064, 10.842], [6.634, 0.727, 10.758], [4.811, 4.594, 10.872], [3.128, 0.727, 12.939], [8.815, 3.409, 12.939], [4.076, 6.09, 12.939]], "held_atoms": [0, 1, 2, 3, 4, 5, 6, 7, 8, 9, 10, 11, 12, 13, 14, 15, 16, 17, 18, 19, 20, 21, 22, 23], "kicked_atoms": [60], "direction_of_the_kick": [0, 0, 1], "moves_of_over_0.2_Å_by_the_end_of_the_trial_at_4.458_eV": {"Br 60": [0.03, -0.12, 3.09]}}, "notes_on_the_results": {"doubts": ["At 4.226 eV much binding remained where the trajectory stopped, 0.64 eV (15% of the kick). That usually means that the fragment still shares charge with the slab, which r²SCAN exaggerates. Any further loss to the slab is neglected."]}, "run_times": ["r²SCAN relaxation in VASP (63 atoms): 1,424 s on 32 vCPUs (AMD EPYC).", "single point in VASP (r²SCAN), 9 runs (62 to 63 atoms): 168 to 1,704 s each on 32 vCPUs (AMD EPYC, Intel Xeon).", "single points of a free atom or molecule in VASP, in several spin states (r²SCAN), 2 runs (1 atoms): 54 to 69 s each on 16 vCPUs (AMD EPYC).", "a leg of a r²SCAN trajectory in VASP, 4 runs (63 atoms): 897 to 4,670 s each on 32 vCPUs (AMD EPYC, Intel Xeon).", "single points in VASP (r²SCAN, r²SCAN+rVV10, PBEsol, RPBE), 2 runs (62 to 63 atoms): 567 to 653 s each on 32 vCPUs (AMD EPYC).", "single points of a free atom or molecule in VASP, in several spin states (r²SCAN, r²SCAN+rVV10, PBEsol, RPBE) (1 atoms): 83 s on 16 vCPUs (AMD EPYC).", "r²SCAN single point in VASP, with Bader's charges by critic2 (63 atoms): 129 s on 32 vCPUs (AMD EPYC)."]}